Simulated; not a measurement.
{"formula": "KGdTe4", "space_group": "P4/nbm", "property": "altermagnetism and spin splitting", "method": {"name": "r²SCAN+rVV10", "program": "dft", "known_error": "Its classing of a given order agreed with a second analysis for all 137 antiferromagnets in our tests, so it is as sure as the calculated order and structure."}, "notes": ["In the calculated order, spins are opposed in half of the Gd–Gd pairs at 4.84 Å and in all at 6.85 Å. The real crystal's pattern can be another.", "The values leave out spin–orbit coupling.", "The remaining notes are on the crystal's structure and ground state.", "r²SCAN+rVV10 can choose the wrong magnetic order, or give one to a crystal that really has none."], "caution": "The crystal's structure or ground state is in some doubt; see the notes after the results.", "values": {"is_altermagnet": false, "largest_spin_moment_within_a_sphere_μB": 7.07}, "structure": {"origin_choice": 2, "cell": {"a": 6.85, "c": 8.642}, "sites": [["K", "2a", 0.25, 0.25, 0], ["Gd", "2b", 0.25, 0.25, 0.5], ["Te", "8m", 0.1056, 0.8944, 0.7147]], "relaxed_in": "r²SCAN+rVV10", "starting_structure": "a measured one from the Crystallography Open Database"}, "ground_state": {"method": "r²SCAN+rVV10", "program": "dft", "energy_above_hull_meV_per_atom": 0, "magnetic_order": "antiferromagnetic"}, "notes_on_the_results": {"notes": ["It isn't an altermagnet, since a translation takes one spin's atoms to the other's, which makes the two spins' bands the same at every k-point. None of the orders that were searched is one.", "The remaining notes are on the crystal's structure and ground state.", "In r²SCAN+rVV10, a gap as narrow as this crystal's is often half the real one, or less."]}}